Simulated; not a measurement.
{"formula": "Ca2PdSn2", "space_group": "P4/mbm", "property": "electric field gradients and quadrupole couplings", "method": {"name": "r²SCAN", "program": "our DFT code", "known_error": "In our tests on 74 crystals, 83 quadrupole couplings of various elements lay typically 10% from the measured ones, and within 25% four times in five, though small ones can be far off."}, "notes": ["The gradients are for atoms at rest. Vzz is the tensor's principal value of largest size. A coupling is the size of eQVzz/h, for the isotope's tabulated quadrupole moment Q (Stone, IAEA, INDC(NDS)-0833, 2021).", "Spin–orbit coupling is left out, which can move the gradients at and beside Sn. In our tests it moved some heavy elements' by next to nothing, and Bi's in Bi₂Se₃ by over half.", "The gradient at Pd is what is left of large parts that cancel. In our repeats of gradients over 0.3 × 10²¹ V/m² that passed our other checks, our DFT code's and VASP's sizes differed by over a quarter at 3 of 36 sites of Pd and 12 of 55 of Pt."], "caution": "Some of these results are doubtful; see the notes after them.", "values": {"sites": {"Ca": {"Vzz_1e21_V_per_m2": 1.64, "asymmetry": 0.17, "Vzz_axis": "at right angles to c", "isotope": "43Ca", "quadrupole_coupling_size_MHz": 1.62, "highest_NQR_line_MHz": 0.345}, "Pd": {"Vzz_1e21_V_per_m2": 2.08, "asymmetry": 0.0, "isotope": "105Pd", "quadrupole_coupling_size_MHz": 33.2, "highest_NQR_line_MHz": 9.97}, "Sn": {"Vzz_1e21_V_per_m2": -18.7, "asymmetry": 0.54}}}, "structure": {"cell": {"a": 7.204, "c": 4.912}, "sites": [["Ca", "4g", 0.1659, 0.6659, 0], ["Pd", "2b", 0, 0, 0.5], ["Sn", "4h", 0.3549, 0.8549, 0.5]], "relaxed_in": "r²SCAN", "starting_structure": "a calculated one from the Alexandria database"}, "ground_state": {"method": "r²SCAN", "program": "our DFT code", "energy_above_hull_meV_per_atom": 89, "magnetic_order": "none"}, "notes_on_the_results": {"notes": ["At Pd and Sn, a coarser mesh of k-points may change the gradient by up to a quarter, or by 0.04 × 10²¹ V/m² where it is small.", "The remaining notes are on the crystal's structure and ground state.", "Another structure of this formula, one from OQMD in space group C2/m, lies 83 meV per atom below the crystal."]}, "run_times": {"this_property": ["Our DFT code, r²SCAN single point with electric field gradients, 2 runs (10 atoms): 12 s (784 k-points) and 18 s (1,536 k-points) on 16 vCPUs (Intel Xeon)."]}}